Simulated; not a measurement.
{"formula": "Zr5Ga6", "space_group": "Cmmm", "property": "Bader charges", "method": {"name": "r²SCAN, with Bader's analysis of the density", "program": "our DFT code", "known_error": "In our tests on over 100 crystals, our DFT code's and VASP's mean charges of an element differed by 0.01 e in the median, and by about 0.3 e at most, in perchlorates, where our DFT code's match a calculation with all the electrons."}, "notes": ["Sites are numbered by element in the order of the structure's list, and are given only where an element's atoms differ by 0.05 e or more.", "A Bader charge is not an oxidation state: in a salt it's usually smaller, and in an alloy it also counts how the atoms share the space.", "Our own script averages the atoms' charges, and gives any maximum of the density on a bond between two like atoms of a non-metal or metalloid to those atoms.", "Electrons between the atoms, as in an electride, count as an atom's unless the density has a maximum there."], "structure": {"cell": {"a": 3.87, "b": 27.686, "c": 3.876}, "sites": [["Zr", "2a", 0, 0, 0], ["Zr", "4i", 0, 0.3812, 0], ["Zr", "4j", 0, 0.1964, 0.5], ["Ga", "4i", 0, 0.2794, 0], ["Ga", "4j", 0, 0.0952, 0.5], ["Ga", "4j", 0, 0.4578, 0.5]], "relaxed_in": "r²SCAN", "starting_structure": "a calculated one from the Alexandria database"}, "values": {"mean_charges_e": {"Zr": 1.36, "Ga": -1.13}, "charges_of_unlike_sites_e": {"Zr1": 1.47, "Zr2": 1.33, "Zr3": 1.33, "Ga1": -1.33, "Ga2": -1.17, "Ga3": -0.9}, "mean_basin_volumes_Å3": {"Zr": 16.5, "Ga": 20.9}}, "ground_state": {"method": "r²SCAN", "program": "our DFT code", "energy_above_hull_meV_per_atom": 22, "magnetic_order": "none"}, "run_times": {"this_property": ["Our DFT code, r²SCAN single point with Bader charges (11 atoms, 585 k-points): 15 s on 16 vCPUs (AMD EPYC)."]}}